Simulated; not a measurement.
{"layers_of": "Cp", "formula": "C5H5", "series": "Only the coverage changes.", "abbreviations": {"Cp": "cyclopentadienyl, C5H5"}, "face": "Al₃Ti(110)", "about": "Part of a network of reactions for the thermal atomic layer deposition of Al3Ti on itself. The slab was cut from the crystal at rev-vdW-DF2's lattice (a = 3.833, c = 8.610 Å), and is 8.1 Å thick, with its lowest 57% of atoms held and Al outermost. In rev-vdW-DF2 it had the lowest surface energy of 23 endings of 9 low-index faces that aren't polar, each in its smallest cell, at chemical potentials midway between those of the film's equilibria with its two neighbouring solids. In rev-vdW-DF2's tests of this slab with Cl, CO and an adatom, a finer k-mesh than the energies' moved an energy of adsorption by up to 0.03 eV (1.9%), a wider cell (where the site was the same) by 0.007 eV (0.5%), and more held layers by 0.07 eV (4.5%), where the percentages are of those energies' mean size.", "method": "Plane-wave PAW DFT in our DFT code. rev-vdW-DF2 made the structures and vibrations, from starts that learned potentials proposed, and r²SCAN+rVV10, optB88-vdW and RPBE are single points on those structures. optB88-vdW is close kin to rev-vdW-DF2, so their agreement shows little. RPBE has no dispersion, so it binds large fragments too weakly, to the slab and to each other. A star marks what is adsorbed. Energies are electronic, with no zero-point energy unless they say so. PET-MAD ran with D3 dispersion. The slab is Al88Ti24, with its lowest 64 atoms held, in a cell of 1.87 nm² by 27.5 Å, with a dipole correction. Its k-mesh is 2×2 shifted for structures and 2×2 shifted for energies, which are extrapolated from a Gaussian smearing of 0.2 eV. Each energy had a search for lower electronic states. rev-vdW-DF2's also tested for a magnet, and the other methods have spin only where it found one. Each layer is the lowest that was found with every copy whole and touching the slab, and with no atom of the slab over about 1.8 Å from its site. It has to repeat with the cell, so an order that doesn't fit is missed. Copies may not come within bonding distance, of about 1.25 single bonds, except by metal, Si or B atoms, or as bare P. Nothing here tests a layer against breaking up, or against a compound of the film. The cell holds only a few copies, and some counts can't pack evenly in it. So where the binding jumps, and by how much, depends on the cell as well as on the ligand. ", "known_errors": ["Against 9 binding energies of H, O and small molecules on Ru, Rh and Ir, derived from measurements, the mean absolute error was 0.33 eV (29% of the mean size) in rev-vdW-DF2, 0.49 (43%) in r²SCAN+rVV10, 0.33 (29%) in optB88-vdW and 0.29 (25%) in RPBE. In rev-vdW-DF2, all of them were too strong. RPBE's error is mostly that of NH₃ and two alkanes, which it binds too weakly or not at all. In rev-vdW-DF2, 7 differences between them of over 0.2 eV (0.61 on average) were 25% off, and 100% had the right sign. So rev-vdW-DF2 missed our pass mark (0.2 eV and 25%, with differences under 50% off and 85% right in sign). Trends between faces are barely tested. No measured case had a halogen, a precursor or a large ligand, or was on Mo or a compound.", "Against the 7 densest layers seen in vacuum on Ru and Rh, the mean absolute error was 0.10 of a layer (17% of the mean size) in rev-vdW-DF2, 0.14 (23%) in r²SCAN+rVV10, 0.10 (17%) in optB88-vdW and 0.08 (14%) in RPBE. Ours end where one more molecule binds by under 30 kT, partly at assumed temperatures, and Cl's and Br's were 56% and 31% too dense in rev-vdW-DF2, though slow sticking may limit the measured ones. Against 2 measured falls of binding with coverage on Ru, the mean absolute error was 0.18 eV (41% of the mean size) in rev-vdW-DF2, 0.15 (34%) in r²SCAN+rVV10, 0.18 (40%) in optB88-vdW and 0.07 (16%) in RPBE. So rev-vdW-DF2 met our pass mark (20% in the layers, and 0.2 eV and 50% in the falls). No measured case was of a large ligand, or on Mo or a compound.", "For 42 random fragments and faces, a search twice as long from another seed differed by 0.010 eV a copy on average over 216 counts (4% of their mean change with coverage), and 0.24 at worst, where no atom of the slab had moved by over 0.8 Å. Where one had, it was 0.037 eV a copy on average over 69 counts (11% of their mean change with coverage), and 0.23 at worst.", "In 54 random cases with no spin in the narrower cells, VASP's r²SCAN+rVV10 gave the changes in a copy's mean energy with coverage within 0.011 eV of this program's on average (2.4% of their mean size), and 0.05 eV at worst."], "search": "At each count the learned potential PET-MAD began 80 to 144 relaxations, of ordered and random arrangements and of changes to the lowest. Another learned potential also ranked the lowest, with short anneals. DFT relaxed up to 5 of each count, and a lower one may exist.", "reaction": "5 CH4(g) → (Cp)* + 7.5 H2(g)", "how_to_read": "A further copy's energy is the mean for those added since the row before. Structures have z from the clean slab's highest atom, and leave out H. Distances between copies leave out H.", "clean_face_in_rev-vdW-DF2": {"sides_Å": [[13.84, 0.0], [-3.14, 13.48]], "repeats_of_its_smallest_cell": 8, "work_function_eV": 4.31, "highest_atoms_Å": "Ti 8.03 10.11 -1.28; Ti -1.57 6.74 -1.28; Ti 3.23 8.43 -1.28; Ti 7.48 5.06 -1.28; Ti 11.72 1.69 -1.28; Ti 2.68 3.37 -1.28; Ti 6.92 0.00 -1.28; Ti -1.01 11.80 -1.28; Al 5.91 11.80 -1.10; Al 10.15 8.43 -1.10; Al 1.11 10.11 -1.10; Al 5.35 6.74 -1.10; Al 9.60 3.37 -1.10; Al 0.55 5.06 -1.10; Al 4.80 1.69 -1.10; Al 0.00 0.00 -1.10; Al 5.63 9.27 0.00; Al 9.88 5.90 0.00; Al 0.83 7.59 0.00; Al 5.08 4.21 0.00; Al 9.32 0.84 0.00; Al 0.28 2.53 0.00; Al 1.39 12.64 0.00; Al 10.43 10.96 0.00; Al 3.51 10.96 0.00; Al 7.75 7.59 0.00; Al -1.29 9.27 0.00; Al 2.95 5.90 0.00; Al 7.20 2.53 0.00; Al 12.00 4.21 0.00; Al 2.40 0.84 0.00; Al 8.31 12.64 0.00"}, "layers": [{"copies": 1, "per_nm²": 0.5, "each_further_copy_eV": {"rev-vdW-DF2": 5.18, "r²SCAN+rVV10": 5.94, "optB88-vdW": 5.12, "RPBE": 6.44, "range": "1.32 eV, 23% of their mean size (0.82 eV without RPBE)", "signs": "agree"}, "in_rev-vdW-DF2": {"copies_by_their_bonds": {"C to 1 Al (×2)": 1}, "bonds_to_the_slab_Å": {"C–Al": "2.29 to 2.33"}, "mean_bader_charge_e": -0.75, "work_function_eV": 4.25, "largest_move_of_a_slab_atom_Å": 0.13, "structure_Å": "C 10.52 6.40 2.57; C 11.92 6.40 2.73; C 12.38 5.08 2.59; C 11.27 4.24 2.29; C 10.09 5.07 2.29"}}, {"copies": 2, "per_nm²": 1.1, "each_further_copy_eV": {"rev-vdW-DF2": 5.18, "r²SCAN+rVV10": 5.95, "optB88-vdW": 5.11, "RPBE": 6.45, "range": "1.34 eV, 24% of their mean size (0.84 eV without RPBE)", "signs": "agree"}, "mean_of_all_copies_eV": {"rev-vdW-DF2": 5.18, "r²SCAN+rVV10": 5.95, "optB88-vdW": 5.11, "RPBE": 6.45}, "in_rev-vdW-DF2": {"copies_by_their_bonds": {"C to 1 Al (×2)": 1, "C to 1 Al (×3)": 1}, "bonds_to_the_slab_Å": {"C–Al": "2.27 to 2.54"}, "to_the_nearest_other_copy_Å": "6.01", "mean_bader_charge_e": -0.75, "work_function_eV": 4.22, "largest_move_of_a_slab_atom_Å": 0.13, "structure_Å": "C 7.81 5.43 2.74; C 9.21 5.39 2.58; C 9.68 6.70 2.29; C 8.52 7.57 2.29; C 7.39 6.76 2.59; C 3.81 11.61 2.56; C 3.59 13.00 2.73; C 2.22 13.24 2.60; C 1.55 12.01 2.30; C 2.57 10.98 2.29"}}, {"copies": 3, "per_nm²": 1.6, "each_further_copy_eV": {"rev-vdW-DF2": 5.2, "r²SCAN+rVV10": 5.99, "optB88-vdW": 5.1, "RPBE": 6.55, "range": "1.45 eV, 25% of their mean size (0.89 eV without RPBE)", "signs": "agree"}, "mean_of_all_copies_eV": {"rev-vdW-DF2": 5.19, "r²SCAN+rVV10": 5.96, "optB88-vdW": 5.11, "RPBE": 6.48}, "in_rev-vdW-DF2": {"copies_by_their_bonds": {"C to 1 Al (×2)": 2, "C to 1 Al (×3)": 1}, "bonds_to_the_slab_Å": {"C–Al": "2.27 to 2.52"}, "to_the_nearest_other_copy_Å": "4.17 to 4.32", "mean_bader_charge_e": -0.76, "work_function_eV": 4.22, "largest_move_of_a_slab_atom_Å": 0.14, "structure_Å": "C 11.65 3.39 2.59; C 12.80 4.18 2.29; C 13.94 3.29 2.29; C 13.45 1.99 2.58; C 12.05 2.05 2.74; C 3.42 10.61 2.48; C 3.28 9.20 2.66; C 4.55 8.62 2.61; C 5.52 9.66 2.37; C 4.80 10.90 2.33; C -2.91 11.35 2.55; C -3.17 9.97 2.30; C -1.90 9.28 2.31; C -0.90 10.26 2.60; C -1.51 11.52 2.71"}}, {"copies": 4, "per_nm²": 2.1, "each_further_copy_eV": {"rev-vdW-DF2": 5.2, "r²SCAN+rVV10": 6.01, "optB88-vdW": 5.1, "RPBE": 6.56, "range": "1.46 eV, 26% of their mean size (0.91 eV without RPBE)", "signs": "agree"}, "mean_of_all_copies_eV": {"rev-vdW-DF2": 5.19, "r²SCAN+rVV10": 5.97, "optB88-vdW": 5.11, "RPBE": 6.5}, "in_rev-vdW-DF2": {"copies_by_their_bonds": {"C to 1 Al (×2)": 4}, "bonds_to_the_slab_Å": {"C–Al": "2.26 to 2.41"}, "to_the_nearest_other_copy_Å": "4.31 to 4.32", "mean_bader_charge_e": -0.77, "work_function_eV": 4.24, "largest_move_of_a_slab_atom_Å": 0.14, "structure_Å": "C -1.10 11.06 2.67; C -2.38 11.60 2.60; C -3.31 10.53 2.35; C -2.56 9.31 2.33; C -1.19 9.65 2.50; C 7.41 4.29 2.66; C 6.14 4.86 2.60; C 5.18 3.82 2.36; C 5.90 2.58 2.33; C 7.28 2.88 2.49; C 3.94 10.95 2.36; C 3.12 9.79 2.60; C 3.94 8.67 2.67; C 5.30 9.10 2.50; C 5.30 10.50 2.33; C 12.42 4.20 2.36; C 13.78 3.76 2.33; C 13.78 2.35 2.50; C 12.43 1.93 2.67; C 11.60 3.05 2.60"}}, {"copies": 5, "per_nm²": 2.7, "each_further_copy_eV": {"rev-vdW-DF2": 5.64, "r²SCAN+rVV10": 6.33, "optB88-vdW": 5.55, "RPBE": 7.47, "range": "1.92 eV, 31% of their mean size (0.78 eV without RPBE)", "signs": "agree"}, "mean_of_all_copies_eV": {"rev-vdW-DF2": 5.28, "r²SCAN+rVV10": 6.04, "optB88-vdW": 5.2, "RPBE": 6.7}, "in_rev-vdW-DF2": {"copies_by_their_bonds": {"C to 1 Al (×2)": 4, "C to 1 Al (×2); C to 2 Al": 1}, "bonds_to_the_slab_Å": {"C–Al": "2.27 to 2.51"}, "to_the_nearest_other_copy_Å": "3.31 to 3.60", "mean_bader_charge_e": -0.78, "work_function_eV": 4.13, "largest_move_of_a_slab_atom_Å": 0.13, "structure_Å": "C 1.45 8.12 2.56; C 1.11 6.77 2.28; C 2.34 6.01 2.30; C 3.39 6.92 2.61; C 2.85 8.21 2.74; C 5.48 13.05 2.60; C 5.88 11.72 2.75; C 7.28 11.66 2.60; C 7.77 12.95 2.30; C 6.61 13.85 2.30; C 1.22 12.51 2.48; C 1.10 13.92 2.30; C -0.29 14.25 2.37; C -1.00 13.03 2.67; C -0.08 11.99 2.72; C 7.66 7.40 2.47; C 7.43 6.01 2.71; C 8.65 5.35 2.67; C 9.69 6.31 2.37; C 9.06 7.59 2.30; C 12.71 4.06 3.05; C 11.74 3.58 2.12; C 12.27 2.38 1.53; C 13.56 2.15 2.11; C 13.80 3.21 3.04"}}, {"copies": 6, "per_nm²": 3.2, "each_further_copy_eV": {"rev-vdW-DF2": 5.73, "r²SCAN+rVV10": 6.5, "optB88-vdW": 5.52, "RPBE": 7.36, "range": "1.84 eV, 29% of their mean size (0.98 eV without RPBE)", "signs": "agree"}, "mean_of_all_copies_eV": {"rev-vdW-DF2": 5.36, "r²SCAN+rVV10": 6.12, "optB88-vdW": 5.25, "RPBE": 6.81}, "in_rev-vdW-DF2": {"copies_by_their_bonds": {"C to 1 Al (×2)": 6}, "bonds_to_the_slab_Å": {"C–Al": "2.22 to 2.48"}, "to_the_nearest_other_copy_Å": "3.24 to 3.53", "mean_bader_charge_e": -0.74, "work_function_eV": 4.18, "largest_move_of_a_slab_atom_Å": 0.13, "structure_Å": "C -0.44 12.59 3.47; C 0.83 12.22 3.03; C 1.39 13.28 2.25; C 0.41 14.36 2.27; C -0.70 13.91 3.01; C 2.55 7.64 3.52; C 1.29 7.97 3.02; C 0.81 6.88 2.22; C 1.84 5.85 2.27; C 2.89 6.34 3.07; C 6.16 9.91 2.59; C 4.91 9.39 2.16; C 3.96 10.50 2.20; C 4.68 11.63 2.67; C 6.01 11.29 2.87; C 11.43 3.39 2.55; C 12.72 3.93 2.37; C 13.66 2.82 2.35; C 12.88 1.63 2.54; C 11.53 1.98 2.63; C 7.71 3.34 2.55; C 7.62 4.75 2.63; C 6.28 5.11 2.53; C 5.49 3.93 2.35; C 6.41 2.81 2.38; C 9.80 10.17 2.59; C 11.00 10.79 2.18; C 12.04 9.75 2.21; C 11.41 8.56 2.66; C 10.04 8.81 2.85"}}, {"copies": 7, "per_nm²": 3.7, "each_further_copy_eV": {"rev-vdW-DF2": 5.84, "r²SCAN+rVV10": 6.52, "optB88-vdW": 5.78, "RPBE": 7.93, "range": "2.15 eV, 33% of their mean size (0.74 eV without RPBE)", "signs": "agree"}, "mean_of_all_copies_eV": {"rev-vdW-DF2": 5.42, "r²SCAN+rVV10": 6.18, "optB88-vdW": 5.33, "RPBE": 6.97}, "in_rev-vdW-DF2": {"copies_by_their_bonds": {"C to 1 Al (×2)": 7}, "bonds_to_the_slab_Å": {"C–Al": "2.21 to 2.40"}, "to_the_nearest_other_copy_Å": "3.21 to 3.31", "mean_bader_charge_e": -0.74, "work_function_eV": 4.17, "largest_move_of_a_slab_atom_Å": 0.17, "structure_Å": "C 6.93 7.56 2.15; C 7.81 8.23 3.05; C 7.20 9.41 3.50; C 5.92 9.49 2.93; C 5.72 8.38 2.08; C 11.70 4.17 2.48; C 12.01 5.39 3.16; C 10.89 6.22 3.11; C 9.85 5.54 2.39; C 10.34 4.25 2.06; C 2.61 1.22 2.87; C 2.27 2.45 3.47; C 0.97 2.78 3.09; C 0.47 1.78 2.20; C 1.52 0.78 2.08; C 11.42 0.19 3.12; C 11.06 -1.00 2.40; C 9.69 -0.87 2.04; C 9.25 0.42 2.43; C 10.33 1.04 3.14; C 3.00 7.00 3.09; C 2.57 5.80 2.45; C 1.22 5.99 2.06; C 0.86 7.34 2.36; C 1.98 7.94 3.02; C -1.41 11.26 3.22; C -0.90 10.04 2.77; C -1.95 9.31 2.13; C -3.15 10.13 2.23; C -2.79 11.31 2.93; C 6.87 4.31 3.44; C 5.58 4.51 2.92; C 5.21 3.38 2.15; C 6.32 2.43 2.22; C 7.31 3.04 3.04"}}, {"copies": 8, "per_nm²": 4.3, "each_further_copy_eV": {"rev-vdW-DF2": 5.73, "r²SCAN+rVV10": 6.45, "optB88-vdW": 5.61, "RPBE": 7.75, "range": "2.14 eV, 34% of their mean size (0.84 eV without RPBE)", "signs": "agree"}, "mean_of_all_copies_eV": {"rev-vdW-DF2": 5.46, "r²SCAN+rVV10": 6.21, "optB88-vdW": 5.36, "RPBE": 7.06}, "in_rev-vdW-DF2": {"copies_by_their_bonds": {"C to 1 Al (×2)": 8}, "bonds_to_the_slab_Å": {"C–Al": "2.25 to 2.35"}, "to_the_nearest_other_copy_Å": "3.30", "mean_bader_charge_e": -0.74, "work_function_eV": 4.16, "largest_move_of_a_slab_atom_Å": 0.16, "structure_Å": "C 7.38 7.48 2.41; C 7.72 8.66 3.15; C 6.63 9.52 3.13; C 5.57 8.91 2.39; C 6.02 7.62 2.00; C 12.13 4.79 3.03; C 11.67 6.03 3.49; C 10.38 6.24 2.98; C 10.02 5.15 2.15; C 11.15 4.22 2.18; C 3.64 11.53 3.03; C 3.18 12.78 3.49; C 1.89 12.99 2.98; C 1.53 11.89 2.15; C 2.66 10.96 2.18; C 2.03 0.74 2.41; C 2.37 1.92 3.15; C 1.28 2.78 3.13; C 0.22 2.17 2.39; C 0.67 0.88 2.00; C 11.46 0.19 3.13; C 11.11 -0.98 2.39; C 9.74 -0.83 2.00; C 9.30 0.46 2.41; C 10.38 1.05 3.15; C 2.97 6.93 3.13; C 2.62 5.76 2.39; C 1.25 5.91 2.00; C 0.81 7.20 2.41; C 1.89 7.80 3.15; C -1.57 11.05 3.49; C -1.07 9.84 2.98; C -2.06 9.24 2.15; C -3.22 10.13 2.18; C -2.88 11.21 3.03; C 6.92 4.31 3.49; C 5.61 4.47 3.03; C 5.27 3.39 2.18; C 6.43 2.50 2.15; C 7.42 3.10 2.98"}}, {"copies": 9, "per_nm²": 4.8, "each_further_copy_eV": {"rev-vdW-DF2": 8.31, "r²SCAN+rVV10": 9.21, "optB88-vdW": 8.24, "RPBE": 9.95, "range": "1.71 eV, 19% of their mean size (0.97 eV without RPBE)", "signs": "agree"}, "mean_of_all_copies_eV": {"rev-vdW-DF2": 5.78, "r²SCAN+rVV10": 6.54, "optB88-vdW": 5.68, "RPBE": 7.38}, "in_rev-vdW-DF2": {"copies_by_their_bonds": {"C to 1 Al": 4, "C to 1 Al (×2); C to 2 Al and 1 Ti; H to 1 Ti": 2, "C to 1 Al (×2)": 2, "C to 1 Al (×4)": 1}, "bonds_to_the_slab_Å": {"C–Al": "2.12 to 2.51", "C–Ti": "2.57 to 2.65", "H–Ti": "2.02 to 2.09"}, "to_the_nearest_other_copy_Å": "3.04 to 3.37", "work_function_eV": 4.25, "largest_move_of_a_slab_atom_Å": 0.26, "structure_Å": "C 3.51 5.57 3.09; C 4.49 4.58 3.14; C 4.30 3.69 2.05; C 3.13 4.11 1.31; C 2.65 5.31 1.98; C 8.60 10.68 1.24; C 8.00 11.75 2.02; C 8.76 11.94 3.20; C 9.83 11.06 3.19; C 9.79 10.28 2.01; C 4.55 9.15 3.23; C 5.17 10.02 2.29; C 4.27 11.16 2.12; C 3.14 10.92 2.95; C 3.31 9.70 3.61; C 11.64 4.44 2.13; C 10.35 5.01 2.30; C 10.43 6.41 2.11; C 11.80 6.72 1.82; C 12.54 5.52 1.86; C -1.28 1.96 4.06; C -0.39 3.03 4.45; C 0.52 3.23 3.44; C 0.25 2.28 2.35; C -0.90 1.50 2.83; C -0.71 13.87 4.35; C -1.34 13.30 3.27; C -0.41 13.24 2.15; C 0.86 13.75 2.69; C 0.65 14.16 3.99; C 8.14 7.37 4.35; C 7.70 8.19 3.33; C 7.13 7.35 2.27; C 7.24 5.98 2.78; C 7.85 6.00 4.01; C 0.49 7.57 3.38; C 0.99 8.24 2.20; C 0.27 9.52 2.16; C -0.61 9.56 3.24; C -0.47 8.36 3.98; C 7.58 0.72 3.55; C 7.05 1.91 3.04; C 8.01 2.53 2.20; C 9.21 1.69 2.24; C 8.91 0.60 3.10"}}, {"copies": 10, "per_nm²": 5.4, "each_further_copy_eV": {"rev-vdW-DF2": 7.87, "r²SCAN+rVV10": 8.58, "optB88-vdW": 7.72, "RPBE": 10.1, "range": "2.38 eV, 28% of their mean size (0.86 eV without RPBE)", "signs": "agree"}, "mean_of_all_copies_eV": {"rev-vdW-DF2": 5.99, "r²SCAN+rVV10": 6.75, "optB88-vdW": 5.89, "RPBE": 7.66}, "in_rev-vdW-DF2": {"copies_by_their_bonds": {"C to 1 Al": 6, "C to 1 Al (×2); C to 2 Al and 1 Ti; H to 1 Ti": 2, "C to 1 Al (×4)": 1, "C to 1 Al (×2)": 1}, "bonds_to_the_slab_Å": {"C–Al": "2.07 to 2.49", "C–Ti": "2.56 to 2.65", "H–Ti": "2.00 to 2.10"}, "to_the_nearest_other_copy_Å": "2.98 to 3.12", "work_function_eV": 4.37, "largest_move_of_a_slab_atom_Å": 0.35, "structure_Å": "C 2.19 6.32 3.03; C 3.18 6.57 2.03; C 2.72 7.71 1.25; C 1.46 8.12 1.84; C 1.17 7.24 2.92; C -0.85 13.56 3.95; C -1.44 13.10 2.80; C -0.45 13.07 1.72; C 0.81 13.48 2.38; C 0.54 13.81 3.69; C 8.43 10.86 1.20; C 7.85 11.90 2.04; C 8.68 12.06 3.18; C 9.74 11.18 3.11; C 9.64 10.44 1.90; C 11.54 4.13 2.08; C 10.29 4.80 2.18; C 10.53 6.19 2.06; C 11.93 6.38 1.88; C 12.56 5.12 1.94; C 4.70 8.99 3.27; C 5.27 9.79 2.23; C 4.35 10.92 2.05; C 3.29 10.75 2.99; C 3.50 9.56 3.70; C 8.38 7.43 4.31; C 7.89 8.20 3.29; C 7.29 7.32 2.27; C 7.43 5.97 2.83; C 8.09 6.05 4.03; C -0.50 2.42 4.35; C 0.63 3.33 4.29; C 1.20 3.22 3.05; C 0.44 2.26 2.24; C -0.61 1.78 3.14; C 9.59 0.61 4.48; C 8.48 -0.16 4.00; C 8.10 0.36 2.79; C 9.03 1.42 2.39; C 9.93 1.55 3.54; C 4.70 4.20 3.52; C 5.73 3.85 4.36; C 6.53 2.85 3.73; C 5.96 2.56 2.50; C 4.80 3.43 2.28; C -0.07 9.84 4.46; C -0.10 10.30 3.18; C -1.28 9.76 2.46; C -1.95 8.94 3.50; C -1.22 8.98 4.66"}}], "denser_layers": "The search stopped once further copies bound over 3.5 eV more weakly than a lone one on PET-MAD. The last rows may lie past any real saturation.", "unevenness": "In rev-vdW-DF2 these counts lie above patches of a thinner and a denser layer: 9 (0.22 eV a cell). Either the copies gather into islands, or the cell or the search missed a lower arrangement.", "whether_the_methods_agree_on_further_copies": {"margin_eV": 0.05, "on_each_member's_sign": {"agree": 10, "disagree": 0}, "on_each_pair's_order": {"agree": 35, "disagree": 3, "too_close_to_tell": 7}}, "run_times": ["a search for a fragment's layers with the learned potential PET-MAD (212 atoms): 8,534 s on 16 vCPUs (Intel Xeon).", "anneals by molecular dynamics, and relaxations with a learned potential, and not DFT, 10 runs (122 to 212 atoms): 98 to 149 s each on one shared H100.", "relaxations with a learned potential, and not DFT, 10 runs (122 to 212 atoms): 2 to 7 s each on one shared H100.", "rev-vdW-DF2 relaxation of a slab in our DFT code, 43 runs (112 to 212 atoms): 39 to 1,439 s each on 16 vCPUs (AMD EPYC, Intel Xeon).", "rev-vdW-DF2 single point on a slab in our DFT code, with a search for lower electronic states, 12 runs (112 to 212 atoms): 21 to 706 s each on 16 vCPUs (AMD EPYC, Intel Xeon).", "r²SCAN+rVV10 single point on a slab in our DFT code, with a search for lower electronic states, 11 runs (112 to 212 atoms): 121 to 227 s each on 16 vCPUs (AMD EPYC).", "optB88-vdW single point on a slab in our DFT code, with a search for lower electronic states, 11 runs (112 to 212 atoms): 41 to 95 s each on 16 vCPUs (AMD EPYC).", "RPBE single point on a slab in our DFT code, with a search for lower electronic states, 11 runs (112 to 212 atoms): 27 to 61 s each on 16 vCPUs (AMD EPYC)."]}